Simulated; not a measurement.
{"pair": "Xe–Hg", "atomic_numbers": [54, 80], "series": ["Short-range repulsion between Xe and another atom", "Short-range repulsion between Hg and another atom"], "about": "The energy of two neutral atoms as they're pushed together, over that of the separate atoms in the same method. It sets how an ion scatters and slows in plasma etching, sputtering and implantation. Each value is that of the lowest electronic state found with the nuclei at rest. A real collision can be too fast to stay in that state, and can eject electrons, and in a solid the neighbours change the last few eV.", "method": "All-electron calculations in PySCF, spin-unrestricted, with scalar relativity (spin-free X2C), Gaussian nuclei, density fitting and no spin–orbit coupling. The basis is Dyall's uncontracted all-electron triple-zeta one, to which we added even-tempered diffuse functions, and d and f functions in its gaps. It has no counterpoise correction. Of the functionals, r²SCAN is the main one, and only ωB97M-V has a term for dispersion.", "search": "At each distance r²SCAN searched the spins and the numbers of filled σ, π, δ and φ orbitals, in the like double-zeta basis, with real orbitals and the symmetry C2v. It moved one electron at a time, tried the neighbouring distances' configurations and orbitals, and tried opposite spins on the two atoms. The other methods ranked up to twelve of its configurations within 2 eV of its lowest, in that basis. Its own lowest few and each of theirs were then run in the triple-zeta basis, where each method gives its lowest. They all start from r²SCAN's orbitals, so they can miss a state that it puts higher or lacks, as where Hartree–Fock would part the two spins further, or slide into another of the same symmetry. No solution's stability was tested, so one may be a saddle point, and too high. For each free atom, up to eight within 2 eV were run in every method. A d-block atom was also run from every high-spin filling of its s and d orbitals, and of their hybrids. Under about 100 eV, Hartree–Fock then made a like search of its own for the pair, and gives the lower of its two results. MP2 and CCSD(T) weren't run on that search's states.", "correlated_methods": "CCSD(T) is unrestricted MP2 in the triple-zeta basis, plus the difference between CCSD(T) and MP2 in the double-zeta one, without its highest empty orbitals. For the pair it's the lowest over the configurations that are lowest in r²SCAN, ωB97M-V or MP2. A run with an amplitude over 0.6 has broken down, and isn't counted, for the pair or for an atom. CCSD(T) also needs the same Hartree–Fock determinant in both bases. So under 100 eV it isn't given where a jump in the difference between their MP2 correlation energies suggests otherwise, as at about 0.2% of points. MP2 and CCSD(T) correlate the outer 20 of the 134 electrons, and are given only at distances where a gap still lies between those and the rest. In MP2 tests of four heavy pairs that freeze shallow shells, that raised the repulsion by up to 4% at 20 to 110 eV, and by up to 16% at a few eV.", "formulas": "ZBL, Kr–C and Molière aren't calculations of this pair. They're the general screened Coulomb formulas that simulators of sputtering and implantation use, with the last two on Firsov's screening length, as in SDTrimSP's manual (Mutzke et al., report IPP 2019-02).", "numerical_checks": "A sample of 89 pairs was searched again, about twice as widely. Atoms with open d shells are the hardest to search, and there is one such atom in 39 of those pairs, and two in 14. Of the sample's 1845 distances, the second search was over 0.05 eV lower at 5 (at worst by 0.08 eV, for Mg–La at 2.2 Å, or 4% of its energy of 2.11 eV), and the first at 4 (at worst by 0.12 eV, for Br–Zr at 2 Å, or 7.1% of its energy of -1.67 eV). At 24 test geometries of 12 pairs, a much finer grid, exact integrals on the same density, and dropping fewer nearly dependent functions each moved r²SCAN's repulsion by at most 0.004 eV, and at most 0.7%.", "lab_check": "This sort of pair hasn't been checked against measurements, which we have only for pairs of noble gases. Pairs of noble gases missed our check against 26 curves of 14 pairs, which were fitted to the scattering of fast beams between 1954 and 1974, and mostly come from one review (Leonas, Sov. Phys. Usp. 15, 266 (1973)). At the middles of those curves, from 0.4 to 78 eV, r²SCAN's closest approach is off by a mean 5.4% (the mark was 5%, the signed mean is +3.7% and the worst 13%), CCSD(T)'s by 5.4% and the ZBL formula's by 9.7%. In its changes between pairs, of a mean 0.61 Å, r²SCAN is off by 21% (the mark was a third), with the right sign in 219 of the 222 over 0.1 Å.", "free_atoms_in_r²SCAN": {"Xe": {"spin": 0, "highest_filled_level_eV": -8.59}, "Hg": {"spin": 0, "highest_filled_level_eV": -7.01}}, "energies_eV": [{"distance_Å": 0.4, "r²SCAN": 9123.4, "LDA": 9100.6, "PBE0": 9117.9, "ωB97M-V": 9122.9, "Hartree–Fock": 9134.4, "ZBL": 10123.6, "Kr–C": 8699.3, "Molière": 10612.1}, {"distance_Å": 0.45, "r²SCAN": 6399.8, "LDA": 6380.7, "PBE0": 6396.1, "ωB97M-V": 6400.4, "Hartree–Fock": 6412.1, "MP2": 6409.0, "CCSD(T)": 6409.8, "ZBL": 7117.0, "Kr–C": 6031.0, "Molière": 7639.2}, {"distance_Å": 0.5, "r²SCAN": 4649.0, "LDA": 4632.2, "PBE0": 4646.5, "ωB97M-V": 4650.3, "Hartree–Fock": 4663.6, "MP2": 4659.5, "CCSD(T)": 4660.4, "ZBL": 5118.6, "Kr–C": 4277.0, "Molière": 5581.1}, {"distance_Å": 0.6, "r²SCAN": 2611.6, "LDA": 2597.5, "PBE0": 2610.3, "ωB97M-V": 2613.9, "Hartree–Fock": 2629.9, "MP2": 2623.5, "CCSD(T)": 2625.2, "ZBL": 2791.3, "Kr–C": 2268.8, "Molière": 3074.7}, {"distance_Å": 0.7, "r²SCAN": 1519.7, "LDA": 1508.7, "PBE0": 1519.5, "ωB97M-V": 1522.3, "Hartree–Fock": 1537.4, "MP2": 1528.2, "CCSD(T)": 1530.4, "ZBL": 1604.9, "Kr–C": 1269.0, "Molière": 1745.2}, {"distance_Å": 0.8, "r²SCAN": 925.9, "LDA": 917.1, "PBE0": 925.7, "ωB97M-V": 928.0, "Hartree–Fock": 939.1, "MP2": 933.1, "CCSD(T)": 934.8, "ZBL": 960.2, "Kr–C": 736.7, "Molière": 1011.7}, {"distance_Å": 0.9, "r²SCAN": 584.4, "LDA": 576.4, "PBE0": 584.0, "ωB97M-V": 585.9, "Hartree–Fock": 595.8, "MP2": 590.1, "ZBL": 593.1, "Kr–C": 439.2, "Molière": 595.8}, {"distance_Å": 1.0, "r²SCAN": 371.8, "LDA": 365.7, "PBE0": 371.3, "ωB97M-V": 372.6, "Hartree–Fock": 380.0, "MP2": 375.6, "CCSD(T)": 376.7, "ZBL": 376.4, "Kr–C": 266.9, "Molière": 355.3}, {"distance_Å": 1.1, "r²SCAN": 239.2, "LDA": 234.6, "PBE0": 238.8, "ωB97M-V": 239.6, "Hartree–Fock": 244.8, "MP2": 241.7, "CCSD(T)": 242.5, "ZBL": 244.6, "Kr–C": 164.6, "Molière": 214.1}, {"distance_Å": 1.2, "r²SCAN": 156.3, "LDA": 152.7, "PBE0": 155.9, "ωB97M-V": 156.5, "Hartree–Fock": 160.2, "MP2": 157.8, "CCSD(T)": 158.4, "ZBL": 162.4, "Kr–C": 102.6, "Molière": 130.0}, {"distance_Å": 1.3, "r²SCAN": 103.9, "LDA": 101.0, "PBE0": 103.6, "ωB97M-V": 104.0, "Hartree–Fock": 106.9, "MP2": 104.7, "CCSD(T)": 105.3, "ZBL": 110.0, "Kr–C": 64.51, "Molière": 79.53}, {"distance_Å": 1.4, "r²SCAN": 70.18, "LDA": 67.87, "PBE0": 70.02, "ωB97M-V": 70.32, "Hartree–Fock": 72.62, "MP2": 70.68, "CCSD(T)": 71.21, "ZBL": 75.77, "Kr–C": 40.85, "Molière": 48.93}, {"distance_Å": 1.5, "r²SCAN": 48.11, "LDA": 46.17, "PBE0": 48.0, "ωB97M-V": 48.24, "Hartree–Fock": 50.2, "MP2": 48.4, "CCSD(T)": 48.88, "ZBL": 53.04, "Kr–C": 26.01, "Molière": 30.26}, {"distance_Å": 1.6, "r²SCAN": 33.38, "LDA": 31.73, "PBE0": 33.32, "ωB97M-V": 33.51, "Hartree–Fock": 35.23, "MP2": 33.55, "CCSD(T)": 34.0, "ZBL": 37.65, "Kr–C": 16.64, "Molière": 18.8}, {"distance_Å": 1.8, "r²SCAN": 16.58, "LDA": 15.34, "PBE0": 16.58, "ωB97M-V": 16.71, "Hartree–Fock": 18.09, "MP2": 16.66, "CCSD(T)": 17.03, "ZBL": 19.67, "Kr–C": 6.896, "Molière": 7.337}, {"distance_Å": 2.0, "r²SCAN": 8.56, "LDA": 7.614, "PBE0": 8.598, "ωB97M-V": 8.684, "Hartree–Fock": 9.81, "MP2": 8.629, "CCSD(T)": 8.916, "ZBL": 10.67, "Kr–C": 2.894, "Molière": 2.9}, {"distance_Å": 2.2, "r²SCAN": 4.576, "LDA": 3.845, "PBE0": 4.631, "ωB97M-V": 4.688, "Hartree–Fock": 5.597, "MP2": 4.633, "CCSD(T)": 4.854, "ZBL": 5.956, "Kr–C": 1.227, "Molière": 1.157}, {"distance_Å": 2.4, "r²SCAN": 2.499, "LDA": 1.935, "PBE0": 2.561, "ωB97M-V": 2.594, "Hartree–Fock": 3.323, "MP2": 2.538, "CCSD(T)": 2.712, "ZBL": 3.394, "Kr–C": 0.525, "Molière": 0.466}, {"distance_Å": 2.6, "r²SCAN": 1.369, "LDA": 0.937, "PBE0": 1.43, "ωB97M-V": 1.441, "Hartree–Fock": 2.022, "MP2": 1.383, "CCSD(T)": 1.526, "ZBL": 1.964, "Kr–C": 0.226, "Molière": 0.189}, {"distance_Å": 2.8, "r²SCAN": 0.737, "LDA": 0.41, "PBE0": 0.794, "ωB97M-V": 0.787, "Hartree–Fock": 1.245, "MP2": 0.73, "CCSD(T)": 0.847, "ZBL": 1.15, "Kr–C": 0.098, "Molière": 0.077}, {"distance_Å": 3.0, "r²SCAN": 0.381, "LDA": 0.137, "PBE0": 0.432, "ωB97M-V": 0.412, "Hartree–Fock": 0.77, "MP2": 0.36, "CCSD(T)": 0.454, "ZBL": 0.679, "Kr–C": 0.043, "Molière": 0.032}, {"distance_Å": 3.25, "r²SCAN": 0.15, "LDA": -0.016, "PBE0": 0.193, "ωB97M-V": 0.163, "Hartree–Fock": 0.421, "MP2": 0.121, "CCSD(T)": 0.191, "ZBL": 0.355, "Kr–C": 0.015, "Molière": 0.01}, {"distance_Å": 3.5, "r²SCAN": 0.045, "LDA": -0.067, "PBE0": 0.078, "ωB97M-V": 0.047, "Hartree–Fock": 0.229, "MP2": 0.014, "CCSD(T)": 0.065, "ZBL": 0.187, "Kr–C": 0.005, "Molière": 0.003}, {"distance_Å": 3.75, "r²SCAN": 0.001, "LDA": -0.074, "PBE0": 0.026, "ωB97M-V": -0.003, "Hartree–Fock": 0.123, "MP2": -0.028, "CCSD(T)": 0.008, "ZBL": 0.099, "Kr–C": 0.002, "Molière": 0.001}], "closest_approach": {"about": "The turning point of a head-on collision with that energy in the centre-of-mass frame, by interpolating each method's energies.", "values": [{"energy_eV": 1, "distance_Å": {"r²SCAN": 2.702, "LDA": 2.583, "PBE0": 2.722, "ωB97M-V": 2.722, "Hartree–Fock": 2.891, "MP2": 2.703, "CCSD(T)": 2.744, "ZBL": 2.853, "Kr–C": 2.248, "Molière": 2.232}, "formulas'_errors_in_%_of_r²SCAN's_distance": {"ZBL": 5.6, "Kr–C": -16.8, "Molière": -17.4}, "of_the_methods_but_Hartree–Fock": {"spread_in_%_of_r²SCAN's_distance": 6.0, "against_ZBL": "all stop the atoms closer together"}}, {"energy_eV": 3, "distance_Å": {"r²SCAN": 2.339, "LDA": 2.273, "PBE0": 2.346, "ωB97M-V": 2.35, "Hartree–Fock": 2.44, "MP2": 2.344, "CCSD(T)": 2.365, "ZBL": 2.445, "Kr–C": 1.992, "Molière": 1.993}, "formulas'_errors_in_%_of_r²SCAN's_distance": {"ZBL": 4.5, "Kr–C": -14.9, "Molière": -14.8}, "of_the_methods_but_Hartree–Fock": {"spread_in_%_of_r²SCAN's_distance": 3.9, "against_ZBL": "all stop the atoms closer together"}}, {"energy_eV": 10, "distance_Å": {"r²SCAN": 1.952, "LDA": 1.921, "PBE0": 1.953, "ωB97M-V": 1.956, "Hartree–Fock": 1.993, "MP2": 1.954, "CCSD(T)": 1.964, "ZBL": 2.022, "Kr–C": 1.715, "Molière": 1.734}, "formulas'_errors_in_%_of_r²SCAN's_distance": {"ZBL": 3.6, "Kr–C": -12.1, "Molière": -11.2}, "of_the_methods_but_Hartree–Fock": {"spread_in_%_of_r²SCAN's_distance": 2.2, "against_ZBL": "all stop the atoms closer together"}}, {"energy_eV": 30, "distance_Å": {"r²SCAN": 1.63, "LDA": 1.615, "PBE0": 1.629, "ωB97M-V": 1.631, "Hartree–Fock": 1.647, "MP2": 1.631, "CCSD(T)": 1.635, "ZBL": 1.668, "Kr–C": 1.468, "Molière": 1.502}, "formulas'_errors_in_%_of_r²SCAN's_distance": {"ZBL": 2.4, "Kr–C": -9.9, "Molière": -7.8}, "of_the_methods_but_Hartree–Fock": {"spread_in_%_of_r²SCAN's_distance": 1.2, "against_ZBL": "all stop the atoms closer together"}}, {"energy_eV": 100, "distance_Å": {"r²SCAN": 1.309, "LDA": 1.303, "PBE0": 1.309, "ωB97M-V": 1.31, "Hartree–Fock": 1.317, "MP2": 1.312, "CCSD(T)": 1.313, "ZBL": 1.325, "Kr–C": 1.205, "Molière": 1.253}, "formulas'_errors_in_%_of_r²SCAN's_distance": {"ZBL": 1.2, "Kr–C": -7.9, "Molière": -4.3}, "of_the_methods_but_Hartree–Fock": {"spread_in_%_of_r²SCAN's_distance": 0.8, "against_ZBL": "all stop the atoms closer together"}}, {"energy_eV": 300, "distance_Å": {"r²SCAN": 1.048, "LDA": 1.044, "PBE0": 1.048, "ωB97M-V": 1.049, "Hartree–Fock": 1.053, "MP2": 1.051, "CCSD(T)": 1.052, "ZBL": 1.052, "Kr–C": 0.976, "Molière": 1.033}, "formulas'_errors_in_%_of_r²SCAN's_distance": {"ZBL": 0.4, "Kr–C": -6.9, "Molière": -1.4}, "of_the_methods_but_Hartree–Fock": {"spread_in_%_of_r²SCAN's_distance": 0.7, "against_ZBL": "all stop the atoms closer together"}}, {"energy_eV": 1000, "distance_Å": {"r²SCAN": 0.784, "LDA": 0.782, "PBE0": 0.784, "ωB97M-V": 0.784, "Hartree–Fock": 0.787, "MP2": 0.785, "CCSD(T)": 0.786, "ZBL": 0.792, "Kr–C": 0.743, "Molière": 0.802}, "formulas'_errors_in_%_of_r²SCAN's_distance": {"ZBL": 1.0, "Kr–C": -5.2, "Molière": 2.3}, "of_the_methods_but_Hartree–Fock": {"spread_in_%_of_r²SCAN's_distance": 0.5, "against_ZBL": "all stop the atoms closer together"}}, {"energy_eV": 3000, "distance_Å": {"r²SCAN": 0.575, "LDA": 0.574, "PBE0": 0.575, "ωB97M-V": 0.575, "Hartree–Fock": 0.576, "MP2": 0.576, "CCSD(T)": 0.576, "ZBL": 0.588, "Kr–C": 0.555, "Molière": 0.604}, "formulas'_errors_in_%_of_r²SCAN's_distance": {"ZBL": 2.2, "Kr–C": -3.6, "Molière": 5.1}, "of_the_methods_but_Hartree–Fock": {"spread_in_%_of_r²SCAN's_distance": 0.3, "against_ZBL": "all stop the atoms closer together"}}]}, "momentum_transfer_cross_section": {"about": "The classical scattering integral of 1 − cos θ over the impact area, at that energy in the centre-of-mass frame, by our own quadrature. A calculated curve counts only where it's positive, so the pair's attraction is left out. The nuclear stopping is the energy that the moving atom loses to one at rest, integrated over the impact area, and so is that area times half its loss in a head-on collision. It's for the elements' mean masses, and leaves out electronic stopping.", "values": [{"energy_eV": 100, "area_Å²": {"r²SCAN": 6.12, "LDA": 6.05, "PBE0": 6.11, "ωB97M-V": 6.13, "Hartree–Fock": 6.19, "MP2": 6.14, "CCSD(T)": 6.15, "ZBL": 6.31, "Kr–C": 5.13, "Molière": 5.48}, "formulas'_errors_in_%_of_r²SCAN's_area": {"ZBL": 3.1, "Kr–C": -16.2, "Molière": -10.5}, "nuclear_stopping": {"Xe on Hg": {"energy_in_the_laboratory_eV": 165, "eV_Å²": {"r²SCAN": 484.0, "ZBL": 500.0}}, "Hg on Xe": {"energy_in_the_laboratory_eV": 253, "eV_Å²": {"r²SCAN": 740.0, "ZBL": 763.0}}}}, {"energy_eV": 300, "area_Å²": {"r²SCAN": 3.99, "LDA": 3.96, "PBE0": 3.99, "ωB97M-V": 4.0, "Hartree–Fock": 4.03, "MP2": 4.01, "CCSD(T)": 4.01, "ZBL": 4.04, "Kr–C": 3.45, "Molière": 3.81}, "formulas'_errors_in_%_of_r²SCAN's_area": {"ZBL": 1.2, "Kr–C": -13.7, "Molière": -4.7}, "nuclear_stopping": {"Xe on Hg": {"energy_in_the_laboratory_eV": 496, "eV_Å²": {"r²SCAN": 948.0, "ZBL": 960.0}}, "Hg on Xe": {"energy_in_the_laboratory_eV": 758, "eV_Å²": {"r²SCAN": 1450.0, "ZBL": 1470.0}}}}, {"energy_eV": 1000, "area_Å²": {"r²SCAN": 2.33, "LDA": 2.32, "PBE0": 2.33, "ωB97M-V": 2.33, "Hartree–Fock": 2.35, "MP2": 2.34, "CCSD(T)": 2.34, "ZBL": 2.35, "Kr–C": 2.06, "Molière": 2.37}, "formulas'_errors_in_%_of_r²SCAN's_area": {"ZBL": 0.9, "Kr–C": -11.5, "Molière": 1.8}, "nuclear_stopping": {"Xe on Hg": {"energy_in_the_laboratory_eV": 1655, "eV_Å²": {"r²SCAN": 1840.0, "ZBL": 1860.0}}, "Hg on Xe": {"energy_in_the_laboratory_eV": 2528, "eV_Å²": {"r²SCAN": 2820.0, "ZBL": 2840.0}}}}, {"energy_eV": 3000, "area_Å²": {"r²SCAN": 1.3, "LDA": 1.29, "PBE0": 1.3, "ωB97M-V": 1.3, "Hartree–Fock": 1.31, "MP2": 1.3, "CCSD(T)": 1.3, "ZBL": 1.34, "Kr–C": 1.19, "Molière": 1.41}, "formulas'_errors_in_%_of_r²SCAN's_area": {"ZBL": 3.1, "Kr–C": -8.4, "Molière": 8.4}, "nuclear_stopping": {"Xe on Hg": {"energy_in_the_laboratory_eV": 4964, "eV_Å²": {"r²SCAN": 3080.0, "ZBL": 3180.0}}, "Hg on Xe": {"energy_in_the_laboratory_eV": 7583, "eV_Å²": {"r²SCAN": 4710.0, "ZBL": 4860.0}}}}]}, "electronic_states": {"about": "In r²SCAN. The screening is the energy as a share of the bare nuclei's repulsion. The spin is the excess of electrons with one spin over those with the other, or 2S. Where S² is well over S(S + 1), the determinant mixes several spin states, and its spin needn't be the true ground state's. Other methods' spins are given where their lowest configuration's differs. A dipole is positive if the second atom's end is. The next configuration's energy is over the lowest's, and is given only where one that was run lies within 1 eV. It has to differ in its numbers of σ, π, δ or φ electrons, or of doubly filled orbitals.", "values": [{"distance_Å": 0.4, "screening": 0.0587, "electrons": "46 σ, 54 π, 26 δ, 8 φ", "spin": 4, "S²": 6.01, "highest_filled_level_eV": -4.41, "dipole_D": -2.32, "starts_tried": 16}, {"distance_Å": 0.45, "screening": 0.0463, "electrons": "46 σ, 54 π, 26 δ, 8 φ", "spin": 4, "S²": 6.01, "highest_filled_level_eV": -4.37, "dipole_D": -2.84, "next_configuration_eV": 0.42, "starts_tried": 23}, {"distance_Å": 0.5, "screening": 0.0374, "electrons": "46 σ, 53 π, 27 δ, 8 φ", "spin": 2, "S²": 2.01, "highest_filled_level_eV": -3.93, "dipole_D": -0.28, "starts_tried": 20}, {"distance_Å": 0.6, "screening": 0.0252, "electrons": "46 σ, 54 π, 26 δ, 8 φ", "spin": 4, "S²": 6.01, "highest_filled_level_eV": -4.25, "dipole_D": -1.68, "next_configuration_eV": 0.91, "starts_tried": 28}, {"distance_Å": 0.7, "screening": 0.0171, "electrons": "46 σ, 56 π, 27 δ, 5 φ", "spin": 2, "S²": 2.01, "highest_filled_level_eV": -2.31, "dipole_D": -1.21, "spin_in_other_methods": {"Hartree–Fock": 4}, "next_configuration_eV": 0.3, "starts_tried": 28}, {"distance_Å": 0.8, "screening": 0.0119, "electrons": "47 σ, 57 π, 26 δ, 4 φ", "spin": 4, "S²": 6.01, "highest_filled_level_eV": -2.61, "dipole_D": 1.56, "spin_in_other_methods": {"LDA": 2}, "next_configuration_eV": 0.45, "starts_tried": 27}, {"distance_Å": 0.9, "screening": 0.00846, "electrons": "50 σ, 56 π, 24 δ, 4 φ", "spin": 0, "S²": 0.05, "highest_filled_level_eV": -3.0, "dipole_D": 0.39, "spin_in_other_methods": {"Hartree–Fock": 2}, "next_configuration_eV": 0.55, "starts_tried": 17}, {"distance_Å": 1.0, "screening": 0.00598, "electrons": "50 σ, 56 π, 24 δ, 4 φ", "spin": 0, "S²": 0.0, "highest_filled_level_eV": -2.99, "dipole_D": -2.03, "starts_tried": 14}, {"distance_Å": 1.1, "screening": 0.00423, "electrons": "50 σ, 56 π, 24 δ, 4 φ", "spin": 0, "S²": 0.0, "highest_filled_level_eV": -3.14, "dipole_D": -3.25, "starts_tried": 12}, {"distance_Å": 1.2, "screening": 0.00301, "electrons": "50 σ, 56 π, 24 δ, 4 φ", "spin": 0, "S²": 0.0, "highest_filled_level_eV": -3.3, "dipole_D": -3.74, "starts_tried": 8}, {"distance_Å": 1.3, "screening": 0.00217, "electrons": "50 σ, 56 π, 24 δ, 4 φ", "spin": 0, "S²": 0.0, "highest_filled_level_eV": -3.44, "dipole_D": -3.9, "starts_tried": 8}, {"distance_Å": 1.4, "screening": 0.00158, "electrons": "50 σ, 56 π, 24 δ, 4 φ", "spin": 0, "S²": 0.0, "highest_filled_level_eV": -3.54, "dipole_D": -3.94, "starts_tried": 8}, {"distance_Å": 1.5, "screening": 0.00116, "electrons": "50 σ, 56 π, 24 δ, 4 φ", "spin": 0, "S²": 0.0, "highest_filled_level_eV": -3.64, "dipole_D": -3.96, "starts_tried": 8}, {"distance_Å": 1.6, "screening": 0.000859, "electrons": "50 σ, 56 π, 24 δ, 4 φ", "spin": 0, "S²": 0.0, "highest_filled_level_eV": -3.73, "dipole_D": -3.97, "starts_tried": 8}, {"distance_Å": 1.8, "screening": 0.00048, "electrons": "50 σ, 56 π, 24 δ, 4 φ", "spin": 0, "S²": 0.0, "highest_filled_level_eV": -3.95, "dipole_D": -3.91, "starts_tried": 7}, {"distance_Å": 2.0, "screening": 0.000275, "electrons": "50 σ, 56 π, 24 δ, 4 φ", "spin": 0, "S²": 0.0, "highest_filled_level_eV": -4.28, "dipole_D": -3.65, "starts_tried": 7}, {"distance_Å": 2.2, "screening": 0.000162, "electrons": "50 σ, 56 π, 24 δ, 4 φ", "spin": 0, "S²": 0.0, "highest_filled_level_eV": -4.7, "dipole_D": -3.2, "starts_tried": 7}, {"distance_Å": 2.4, "screening": 9.64e-05, "electrons": "50 σ, 56 π, 24 δ, 4 φ", "spin": 0, "S²": 0.0, "highest_filled_level_eV": -5.14, "dipole_D": -2.66, "starts_tried": 5}, {"distance_Å": 2.6, "screening": 5.72e-05, "electrons": "50 σ, 56 π, 24 δ, 4 φ", "spin": 0, "S²": 0.0, "highest_filled_level_eV": -5.57, "dipole_D": -2.11, "starts_tried": 5}, {"distance_Å": 2.8, "screening": 3.32e-05, "electrons": "50 σ, 56 π, 24 δ, 4 φ", "spin": 0, "S²": 0.0, "highest_filled_level_eV": -5.94, "dipole_D": -1.61, "starts_tried": 5}, {"distance_Å": 3.0, "screening": 1.84e-05, "electrons": "50 σ, 56 π, 24 δ, 4 φ", "spin": 0, "S²": 0.0, "highest_filled_level_eV": -6.24, "dipole_D": -1.18, "starts_tried": 5}, {"distance_Å": 3.25, "screening": 7.85e-06, "electrons": "50 σ, 56 π, 24 δ, 4 φ", "spin": 0, "S²": 0.0, "highest_filled_level_eV": -6.52, "dipole_D": -0.77, "starts_tried": 5}, {"distance_Å": 3.5, "screening": 2.51e-06, "electrons": "50 σ, 56 π, 24 δ, 4 φ", "spin": 0, "S²": 0.0, "highest_filled_level_eV": -6.72, "dipole_D": -0.48, "starts_tried": 5}, {"distance_Å": 3.75, "screening": 4.18e-08, "electrons": "50 σ, 56 π, 24 δ, 4 φ", "spin": 0, "S²": 0.0, "highest_filled_level_eV": -6.84, "dipole_D": -0.29, "starts_tried": 5}]}, "convergence_with_the_basis": [{"distance_Å": 0.6, "r²SCAN_eV": {"double_zeta": 2662.8, "triple_zeta": 2611.6, "quadruple_zeta": 2597.2}, "triple_over_quadruple_in_%": 0.6}, {"distance_Å": 1.1, "r²SCAN_eV": {"double_zeta": 243.3, "triple_zeta": 239.2, "quadruple_zeta": 238.0}, "triple_over_quadruple_in_%": 0.5}, {"distance_Å": 1.6, "r²SCAN_eV": {"double_zeta": 34.11, "triple_zeta": 33.38, "quadruple_zeta": 33.13}, "triple_over_quadruple_in_%": 0.7}, {"distance_Å": 2.4, "r²SCAN_eV": {"double_zeta": 2.545, "triple_zeta": 2.499, "quadruple_zeta": 2.482}, "triple_over_quadruple_in_%": 0.7}], "against_VASP": {"about": "How close VASP's PAW files can come. These are other runs than those above: r²SCAN without spin and with Fermi smearing of 0.3 eV, for the pair and its atoms, so that both codes treat spin and occupations alike. The values are free energies. VASP had its PBE-made files, a cubic box of 11 Å and the stated cutoff. Its error is against PySCF with all electrons, and includes those of its frozen cores, its overlapping spheres, its cutoff and its box, and that of PySCF's basis. The box's reached 3.5% in tests with Cs, at 3 eV. VASP's error is given as a percentage only where the all-electron repulsion is over 3 eV. A null is a run that didn't converge or finish, as VASP's may not where its spheres overlap far.", "values": [{"distance_Å": 1.1, "all_electrons_eV": 239.2, "VASP_eV": {"Xe and Hg at 400 eV": 245.8, "Xe_sv_GW and Hg_sv_GW at 900 eV": 257.8}, "error_in_%": {"Xe and Hg at 400 eV": 2.8, "Xe_sv_GW and Hg_sv_GW at 900 eV": 7.8}}, {"distance_Å": 1.2, "all_electrons_eV": 156.2, "VASP_eV": {"Xe and Hg at 400 eV": 173.9, "Xe_sv_GW and Hg_sv_GW at 900 eV": 168.5}, "error_in_%": {"Xe and Hg at 400 eV": 11.3, "Xe_sv_GW and Hg_sv_GW at 900 eV": 7.8}}, {"distance_Å": 1.3, "all_electrons_eV": 103.8, "VASP_eV": {"Xe and Hg at 400 eV": 121.8, "Xe_sv_GW and Hg_sv_GW at 900 eV": 111.4}, "error_in_%": {"Xe and Hg at 400 eV": 17.3, "Xe_sv_GW and Hg_sv_GW at 900 eV": 7.3}}, {"distance_Å": 1.4, "all_electrons_eV": 70.15, "VASP_eV": {"Xe and Hg at 400 eV": 84.68, "Xe_sv_GW and Hg_sv_GW at 900 eV": 74.3}, "error_in_%": {"Xe and Hg at 400 eV": 20.7, "Xe_sv_GW and Hg_sv_GW at 900 eV": 5.9}}, {"distance_Å": 1.5, "all_electrons_eV": 48.08, "VASP_eV": {"Xe and Hg at 400 eV": 58.58, "Xe_sv_GW and Hg_sv_GW at 900 eV": 49.97}, "error_in_%": {"Xe and Hg at 400 eV": 21.8, "Xe_sv_GW and Hg_sv_GW at 900 eV": 3.9}}, {"distance_Å": 1.6, "all_electrons_eV": 33.36, "VASP_eV": {"Xe and Hg at 400 eV": 40.44, "Xe_sv_GW and Hg_sv_GW at 900 eV": 34.08}, "error_in_%": {"Xe and Hg at 400 eV": 21.2, "Xe_sv_GW and Hg_sv_GW at 900 eV": 2.2}}, {"distance_Å": 1.8, "all_electrons_eV": 16.56, "VASP_eV": {"Xe and Hg at 400 eV": 19.44, "Xe_sv_GW and Hg_sv_GW at 900 eV": 16.64}, "error_in_%": {"Xe and Hg at 400 eV": 17.4, "Xe_sv_GW and Hg_sv_GW at 900 eV": 0.4}}, {"distance_Å": 2.0, "all_electrons_eV": 8.553, "VASP_eV": {"Xe and Hg at 400 eV": 9.697, "Xe_sv_GW and Hg_sv_GW at 900 eV": 8.551}, "error_in_%": {"Xe and Hg at 400 eV": 13.4, "Xe_sv_GW and Hg_sv_GW at 900 eV": 0.0}}, {"distance_Å": 2.2, "all_electrons_eV": 4.573, "VASP_eV": {"Xe and Hg at 400 eV": 5.054, "Xe_sv_GW and Hg_sv_GW at 900 eV": 4.568}, "error_in_%": {"Xe and Hg at 400 eV": 10.5, "Xe_sv_GW and Hg_sv_GW at 900 eV": -0.1}}, {"distance_Å": 2.4, "all_electrons_eV": 2.498, "VASP_eV": {"Xe and Hg at 400 eV": 2.71, "Xe_sv_GW and Hg_sv_GW at 900 eV": 2.495}}]}, "run_times": ["a free atom's levels in PySCF, in r²SCAN and then Hartree–Fock, to choose its frozen core, 2 runs (1 atoms): 4 to 8 s each on 16 vCPUs (AMD EPYC).", "all-electron runs of a free atom in PySCF: a search of its configurations in r²SCAN, and then LDA, PBE0, ωB97M-V, Hartree–Fock, MP2 and CCSD(T), 2 runs (1 atoms): 23 to 48 s each on 16 vCPUs (AMD EPYC, Intel Xeon).", "all-electron runs of the pair at each distance in PySCF: a search of its configurations in r²SCAN, and then LDA, PBE0, ωB97M-V, Hartree–Fock, MP2 and CCSD(T) (2 atoms): 11,723 s on 32 vCPUs (Intel Xeon).", "a search of the pair's configurations, in all-electron Hartree–Fock in PySCF (2 atoms): 1,246 s on 32 vCPUs (Intel Xeon).", "all-electron r²SCAN single points without spin in PySCF, of the pair and its atoms (2 atoms): 349 s on 16 vCPUs (AMD EPYC)."]}